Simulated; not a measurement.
{"series": "Au adatoms at steps of Al", "what_changes": "the step", "about": "These values are gathered from the members' own records, and the series may have further members that aren't given here. A pair of members is compared in the methods that have both. The methods disagree on it if two put it in opposite orders, each by more than any stated margin, and it's otherwise too close to tell if one is within that margin. Signs are counted likewise. A percentage is null where the mean size is within the margin. Agreement between methods doesn't show that they're right.", "quantities": [{"quantity": "barrier for hopping along the step's foot, in eV", "methods_and_checks": ["Plane-wave PAW in the DFT code. Sites and paths were searched on a learned potential that was corrected to each member's first method, and were converged in every semilocal one, while any hybrid's values are single points. The steps lie only four to six rows apart, and wider terraces weren't tried. That, the slab's thinness and its k-mesh can each move a small value by a large part of itself. A barrier for hopping is the highest saddle on the lowest route that was found from the adatom's lowest site to a copy of it, less that site's energy. Against 5 measured barriers along steps, r²SCAN+rVV10's median error is 35% (0.27 eV), and against 10 measured Ehrlich–Schwoebel barriers it is 0.15 eV (120% of their mean size), with 0.68 eV the worst. PBEsol's are 39% and 136%, and RPBE's 30% and 98%. Always guessing the median measured value would err by 18% and 0.05 eV (44%), so both miss our marks. It was noticed afterwards that one measured descent probably counts from a trap at the step's brink. Counted so, r²SCAN+rVV10's median error falls to 0.10 eV (85%), which still misses. Real steps have kinks, at which descent can be easier."], "members": [{"member": "a B step (with a triangular microfacet) of Al(111)", "r²SCAN+rVV10": 0.626, "PBEsol": 0.59, "RPBE": 0.499}, {"member": "a close-packed step of Al(100)"}, {"member": "an A step (with a square microfacet) of Al(111)", "r²SCAN+rVV10": 0.509, "PBEsol": 0.483, "RPBE": 0.395}]}, {"quantity": "Ehrlich–Schwoebel barrier, by a hop, in eV", "methods_and_checks": ["Plane-wave PAW in the DFT code. Sites and paths were searched on a learned potential that was corrected to each member's first method, and were converged in every semilocal one, while any hybrid's values are single points. The steps lie only four to six rows apart, and wider terraces weren't tried. That, the slab's thinness and its k-mesh can each move a small value by a large part of itself. An Ehrlich–Schwoebel barrier is the descent's saddle less that of the terrace's hop. Against 5 measured barriers along steps, r²SCAN+rVV10's median error is 35% (0.27 eV), and against 10 measured Ehrlich–Schwoebel barriers it is 0.15 eV (120% of their mean size), with 0.68 eV the worst. PBEsol's are 39% and 136%, and RPBE's 30% and 98%. Always guessing the median measured value would err by 18% and 0.05 eV (44%), so both miss our marks. It was noticed afterwards that one measured descent probably counts from a trap at the step's brink. Counted so, r²SCAN+rVV10's median error falls to 0.10 eV (85%), which still misses. Real steps have kinks, at which descent can be easier."], "members": [{"member": "a B step (with a triangular microfacet) of Al(111)", "r²SCAN+rVV10": 0.142, "PBEsol": 0.213, "RPBE": -0.009}, {"member": "an A step (with a square microfacet) of Al(111)", "r²SCAN+rVV10": 0.044, "PBEsol": 0.142, "RPBE": -0.044}], "agreement": {"margin": 0.02, "all methods": {"on_each_member's_sign": {"agree": 0, "disagree": 1, "too_close_to_tell": 1}, "on_each_pair's_order": {"agree": 1, "disagree": 0}}, "PBEsol against r²SCAN+rVV10": {"on_each_member's_sign": {"agree": 2, "disagree": 0}, "on_each_pair's_order": {"agree": 1, "disagree": 0}, "mean_difference": 0.0845, "mean_absolute_difference_as_percent_of_the_mean_size": 90.9, "mean_absolute_difference_in_changes_between_members_as_percent_of_their_mean_size": 27.6}, "RPBE against r²SCAN+rVV10": {"on_each_member's_sign": {"agree": 0, "disagree": 1, "too_close_to_tell": 1}, "on_each_pair's_order": {"agree": 1, "disagree": 0}, "mean_difference": -0.119, "mean_absolute_difference_as_percent_of_the_mean_size": 128.5, "mean_absolute_difference_in_changes_between_members_as_percent_of_their_mean_size": 64.3}}}, {"quantity": "Ehrlich–Schwoebel barrier, by exchange, in eV", "methods_and_checks": ["Plane-wave PAW in the DFT code. Sites and paths were searched on a learned potential that was corrected to each member's first method, and were converged in every semilocal one, while any hybrid's values are single points. The steps lie only four to six rows apart, and wider terraces weren't tried. That, the slab's thinness and its k-mesh can each move a small value by a large part of itself. An Ehrlich–Schwoebel barrier is the descent's saddle less that of the terrace's hop. Against 5 measured barriers along steps, r²SCAN+rVV10's median error is 35% (0.27 eV), and against 10 measured Ehrlich–Schwoebel barriers it is 0.15 eV (120% of their mean size), with 0.68 eV the worst. PBEsol's are 39% and 136%, and RPBE's 30% and 98%. Always guessing the median measured value would err by 18% and 0.05 eV (44%), so both miss our marks. It was noticed afterwards that one measured descent probably counts from a trap at the step's brink. Counted so, r²SCAN+rVV10's median error falls to 0.10 eV (85%), which still misses. Real steps have kinks, at which descent can be easier."], "members": [{"member": "a B step (with a triangular microfacet) of Al(111)", "r²SCAN+rVV10": -0.044, "PBEsol": -0.06, "RPBE": -0.049}, {"member": "an A step (with a square microfacet) of Al(111)", "r²SCAN+rVV10": -0.157, "PBEsol": -0.144, "RPBE": -0.161}], "agreement": {"margin": 0.02, "all methods": {"on_each_member's_sign": {"agree": 2, "disagree": 0}, "on_each_pair's_order": {"agree": 1, "disagree": 0}}, "PBEsol against r²SCAN+rVV10": {"on_each_member's_sign": {"agree": 2, "disagree": 0}, "on_each_pair's_order": {"agree": 1, "disagree": 0}, "mean_difference": -0.0015, "mean_absolute_difference_as_percent_of_the_mean_size": 14.4, "mean_absolute_difference_in_changes_between_members_as_percent_of_their_mean_size": 25.7}, "RPBE against r²SCAN+rVV10": {"on_each_member's_sign": {"agree": 2, "disagree": 0}, "on_each_pair's_order": {"agree": 1, "disagree": 0}, "mean_difference": -0.0045, "mean_absolute_difference_as_percent_of_the_mean_size": 4.5, "mean_absolute_difference_in_changes_between_members_as_percent_of_their_mean_size": 0.9}}}, {"quantity": "energy at the step's foot, from the terrace, in eV", "methods_and_checks": ["Plane-wave PAW in the DFT code. Sites and paths were searched on a learned potential that was corrected to each member's first method, and were converged in every semilocal one, while any hybrid's values are single points. The steps lie only four to six rows apart, and wider terraces weren't tried. That, the slab's thinness and its k-mesh can each move a small value by a large part of itself. It is negative where the step's foot binds the adatom more strongly than the terrace does. It wasn't checked against measurements."], "members": [{"member": "a B step (with a triangular microfacet) of Al(111)", "r²SCAN+rVV10": -0.885, "PBEsol": -0.908, "RPBE": -0.642}, {"member": "a close-packed step of Al(100)", "r²SCAN+rVV10": -0.21}, {"member": "an A step (with a square microfacet) of Al(111)", "r²SCAN+rVV10": -0.86, "PBEsol": -0.838, "RPBE": -0.564}], "agreement": {"margin": 0.02, "all methods": {"on_each_member's_sign": {"agree": 2, "disagree": 0}, "on_each_pair's_order": {"agree": 1, "disagree": 0}}, "PBEsol against r²SCAN+rVV10": {"on_each_member's_sign": {"agree": 2, "disagree": 0}, "on_each_pair's_order": {"agree": 1, "disagree": 0}, "mean_difference": -0.0005, "mean_absolute_difference_as_percent_of_the_mean_size": 2.6, "mean_absolute_difference_in_changes_between_members_as_percent_of_their_mean_size": 180.0}, "RPBE against r²SCAN+rVV10": {"on_each_member's_sign": {"agree": 2, "disagree": 0}, "on_each_pair's_order": {"agree": 1, "disagree": 0}, "mean_difference": 0.27, "mean_absolute_difference_as_percent_of_the_mean_size": 30.9, "mean_absolute_difference_in_changes_between_members_as_percent_of_their_mean_size": 212.0}}}, {"quantity": "adsorption energy at the step's foot, in eV", "methods_and_checks": ["Plane-wave PAW in the DFT code. Sites and paths were searched on a learned potential that was corrected to each member's first method, and were converged in every semilocal one, while any hybrid's values are single points. The steps lie only four to six rows apart, and wider terraces weren't tried. That, the slab's thinness and its k-mesh can each move a small value by a large part of itself. An adsorption energy is from the clean slab and the free atom, and is negative where the atom binds. Against 26 measured adsorption energies of metal atoms, nearly all on metals, r²SCAN+rVV10's median error is 26% (0.53 eV; always guessing the measured median gives 15%), and it binds too strongly in 21. That misses our mark of 10%."], "members": [{"member": "a B step (with a triangular microfacet) of Al(111)", "r²SCAN+rVV10": -4.476, "PBEsol": -4.568, "RPBE": -3.409}, {"member": "a close-packed step of Al(100)", "r²SCAN+rVV10": -4.468, "PBEsol": -4.529, "RPBE": -3.386}, {"member": "an A step (with a square microfacet) of Al(111)", "r²SCAN+rVV10": -4.525, "PBEsol": -4.572, "RPBE": -3.414}], "agreement": {"margin": 0.02, "all methods": {"on_each_member's_sign": {"agree": 3, "disagree": 0}, "on_each_pair's_order": {"agree": 1, "disagree": 0, "too_close_to_tell": 2}}, "PBEsol against r²SCAN+rVV10": {"on_each_member's_sign": {"agree": 3, "disagree": 0}, "on_each_pair's_order": {"agree": 1, "disagree": 0, "too_close_to_tell": 2}, "mean_difference": -0.0667, "mean_absolute_difference_as_percent_of_the_mean_size": 1.5, "mean_absolute_difference_in_changes_between_members_as_percent_of_their_mean_size": 78.9}, "RPBE against r²SCAN+rVV10": {"on_each_member's_sign": {"agree": 3, "disagree": 0}, "on_each_pair's_order": {"agree": 1, "disagree": 0, "too_close_to_tell": 2}, "mean_difference": 1.09, "mean_absolute_difference_as_percent_of_the_mean_size": 24.2, "mean_absolute_difference_in_changes_between_members_as_percent_of_their_mean_size": 77.2}}}]}